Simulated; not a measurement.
{"formula": "PbBi2S4", "space_group": "Pnma", "property": "band gap under pressure", "method": {"name": "r²SCAN+rVV10, from cells of slightly less and more volume with the shape and atoms relaxed, at 0 K", "program": "dft", "known_error": "In our tests of r²SCAN on nine mostly stiff crystals without moments, the gap's dE/d ln V was on average 1.0 eV from the measured one and its dE/dP 7 meV per GPa, though a soft crystal's error per GPa can be many times that."}, "notes": ["The values leave out spin–orbit coupling.", "The remaining notes are on the crystal's structure and ground state.", "The ground state's band edges weren't searched for again with spin–orbit coupling, so its gap with that may be too wide. The ground state's two gaps alone don't show whether spin–orbit coupling has inverted the bands.", "Without spin–orbit coupling, the gap in r²SCAN+rVV10 of a compound of Pb, Bi or Po can be far wider than the real one, as it is in PbTe and Bi₂Te₃.", "With spin–orbit coupling a gap in r²SCAN+rVV10 is usually too narrow, unless the bands are inverted, so it needn't be nearer the real one than the gap without."], "values": {"gap_slope_with_pressure_meV_per_GPa": null, "gap_slope_with_log_volume_eV": null, "least_direct_gap_slope_with_log_volume_eV": null, "hydrostatic_bulk_modulus_GPa": null}, "structure": {"cell": {"a": 11.846, "b": 4.062, "c": 14.552}, "sites": [["Pb", "4c", 0.2426, 0.25, 0.1532], ["Bi", "4c", 0.0699, 0.25, 0.8924], ["Bi", "4c", 0.0943, 0.25, 0.3978], ["S", "4c", 0.0146, 0.25, 0.2139], ["S", "4c", 0.0587, 0.25, 0.5904], ["S", "4c", 0.2653, 0.25, 0.8006], ["S", "4c", 0.3433, 0.25, 0.5148]], "relaxed_in": "r²SCAN+rVV10", "starting_structure": "a measured one from the Crystallography Open Database"}, "ground_state": {"method": "r²SCAN+rVV10", "program": "dft", "energy_above_hull_meV_per_atom": 0, "band_gap_eV": 1.23, "band_gap_with_spin_orbit_eV": 0.81, "magnetic_order": "none"}, "notes_on_the_results": {"notes": ["Under pressure the cell's shape doesn't follow smoothly, so the numbers that follow may be far off, and don't count as results. With 2% less and more volume (steps of 0.02 in ln V), and the shape and atoms relaxed, the pressure changes by +0.87 and −0.40 GPa, which is a bulk modulus of 31.7 GPa. Each 1% of volume changes a by 0.64%, b by 0.01% and c by 0.35%. The r²SCAN+rVV10 gap changes by +60 meV when squeezed and by −57 meV when stretched, so dE/d ln V is −2.92 eV and dE/dP is 92.0 meV per GPa. The least direct gap changes by +46 meV when squeezed and by +26 meV when stretched. Those make no single slope. The squeezed side alone gives a dE/d ln V of −2.32 eV and the stretched side 1.29, and neither counts as a result.", "The remaining notes are on the crystal's structure and ground state.", "An estimate puts this formula's other structure higher. It rests on a stored DFT result in the DFT code's r²SCAN, shifted by a fit to the scale of the DFT code's r²SCAN+rVV10. Only the shift depends on a structure that a learned potential relaxed."]}, "run_times": {"this_property": ["r²SCAN+rVV10 relaxation in a fixed cell, 8 runs (28 atoms, 56 k-points): from 41 s (5 steps) to 64 s (8 steps) on 16 vCPUs (AMD EPYC), summing to 7.2 min.", "r²SCAN+rVV10 single point with band energies, 3 runs (28 atoms, 12 k-points): from 13 s (bands at 17 k-points) to 16 s (bands at 24 k-points) on 16 vCPUs (AMD EPYC), summing to 45 s.", "Together these used 2.1 vCPU-hours."]}}